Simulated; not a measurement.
{"formula": "RbMgAlCl6", "space_group": "P-31c", "property": "relaxed structure and formation energy", "method": {"name": "r²SCAN+rVV10", "program": "dft"}, "notes": ["A learned potential took the relaxation's first steps, and DFT finished it. No distortion of lower symmetry was looked for, except any that an order of spins or orbitals brings, so the crystal may be unstable against one.", "The hull is built from a list of measured and predicted phases of these elements, in the same method. Most of those were relaxed by a learned potential and then loosely by DFT, which in a few left the potential's cell as it was.", "The formation energy is relative to bcc Rb, hcp Mg, fcc Al and Cl₂ molecules.", "Our list of phases has no other structure of this formula, so none was compared.", "The gap of a halide in r²SCAN+rVV10 is typically 25 to 35% too narrow, by our tests."], "structure": {"cell": {"a": 6.262, "c": 14.526}, "sites": [["Rb", "2b", 0, 0, 0], ["Mg", "2c", "1/3", "2/3", 0.25], ["Al", "2d", "2/3", "1/3", 0.25], ["Cl", "12i", 0.0187, 0.3758, 0.6567]], "relaxed_in": "r²SCAN+rVV10", "before_relaxation": {"source": "a calculated one from the Alexandria database", "space_group": "P-31c", "cell": {"a": 6.378, "c": 14.809}, "sites": [["Rb", "2b", 0, 0, 0], ["Mg", "2c", "1/3", "2/3", 0.25], ["Al", "2d", "2/3", "1/3", 0.25], ["Cl", "12i", 0.0197, 0.3815, 0.6576]]}}, "values": {"formation_energy_eV_per_atom": -2.093, "energy_above_hull_meV_per_atom": 53, "cohesive_energy_eV_per_atom": 3.68, "band_gap_eV": 5.79, "gap_is_direct": false, "least_direct_gap_eV": 5.88, "density_g_per_cm3": 2.35, "volume_Å3_per_atom": 27.4, "magnetic_order": "none", "dimensions_of_bonding": 3, "is_polar": false, "nearest_neighbours_Å": {"Al–Cl": 2.33, "Mg–Cl": 2.49, "Rb–Cl": 3.23}, "neighbours": {"Rb": "6 Cl at 3.23 Å [RbCl₆ octahedron, angles 76 to 104°]", "Mg": "6 Cl at 2.49 Å [MgCl₆ octahedron, angles 80 to 95°]", "Al": "6 Cl at 2.33 Å [AlCl₆ octahedron, angles 86 to 95°]", "Cl": "1 Al at 2.33 Å, 1 Mg at 2.49 Å and 1 Rb at 3.23 Å"}, "shortest_distances_of_other_pairs_Å": {"Mg–Al": 3.62}, "lowest_mixture_of_other_formulas": [{"formula": "RbAlCl4", "space_group": "Pnma", "share_of_atoms": 0.667, "formation_energy_eV_per_atom": -2.105, "structure_is_from": "the Materials Project"}, {"formula": "MgCl2", "space_group": "R-3m", "share_of_atoms": 0.333, "formation_energy_eV_per_atom": -2.229, "structure_is_from": "the Materials Project"}], "energy_above_that_mixture_meV_per_atom": 53}, "notes_on_the_results": {"notes": ["Through its 6 Cl, Mg shares edges with 3 Al. Through its 6 Cl, Al shares edges with 3 Mg. That count leaves out Rb.", "No moments survive from a start with parallel spins.", "The band gap is indirect, from M to Γ. The least direct gap lies at Γ."], "on_the_method": {"known_error": "On compounds with a large volume per atom in our tests, it missed measured formation enthalpies by 0.06 eV per atom and volumes by 1.7% on average. Its competing phases and elements may have used any of our builds. Put on one zero, their energies agreed within 0.13 meV per atom in nine of ten, but about one magnetic run in fifty ended in another state."}}, "run_times": {"relaxation_and_ground_state": ["The learned potential PET-MAD, first guess at the structure, which DFT may not use (18 atoms): 10 s on 4 vCPUs (AMD EPYC).", "r²SCAN+rVV10 single point (18 atoms, 32 k-points, spin-polarised): 32 s on 4 vCPUs (Intel Xeon).", "r²SCAN+rVV10 single point (18 atoms, 108 k-points): 9 s on 16 vCPUs (Intel Xeon).", "r²SCAN+rVV10 relaxation (18 atoms, 32 k-points, 5 steps): 11 s on 16 vCPUs (Intel Xeon).", "r²SCAN+rVV10 single point with band energies, 2 runs (18 atoms, 32 k-points): 8 s (bands at 21 k-points) and 16 s (bands at 38 k-points) on 16 vCPUs (Intel Xeon).", "Together these used 15 vCPU-minutes."]}}